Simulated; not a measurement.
{"formula": "CrTiWO6", "space_group": "P4_2nm", "property": "surface energy and band edges", "of": {"face": "(1 1 0)", "termination": "3 O, with Cr2Ti2W2O6 at 1.28 Å beneath it as cut"}, "method": {"name": "r²SCAN+U (U = 1 eV on Cr, 1.4 eV on Ti and 3 eV on W) on a slab", "program": "dft", "known_error": "Magnets with a gap are untested, and on ten faces of other crystals ionisation energies were on average 0.8 eV too low in r²SCAN and 0.4 eV off in HSE06, and up to 1.7 and 1.1 too low. No slab in those tests had a U."}, "notes": ["The slab was started in the crystal's magnetic order, and no other was tried at the face.", "The band edges are the crystal's own, and leave out the face's states in the gap.", "The moments are sizes, for each element's outermost atoms, however deep those lie. Each is within a sphere whose radius is about 0.4 of its atom's shortest bond, so a change in that bond at the face changes the value by that alone.", "The cut breaks 3.4 Cr–O (1.97 Å), 3.4 Ti–O (1.97 Å) and 3.4 W–O (1.93 Å) bonds per nm², for the two new faces together.", "The slab is bare and stoichiometric. A learned potential (PET-OMat) chose its cut and starting positions, from which r²SCAN+U relaxed it, with its middle held. A reconstruction may have been missed.", "The values leave out spin–orbit coupling.", "The remaining notes are on the crystal's structure and ground state.", "The gap in r²SCAN+U may be too narrow, but a U on Mo or W can also open a gap in a crystal that is really a metal.", "The magnetic orders were compared without spin–orbit coupling, which is strong on W, and can change which is lowest.", "r²SCAN+U can choose the wrong magnetic order, or give one to a crystal that really has none."], "caution": "Some of these results are doubtful; see the notes after them.", "values": {"surface_energy_J_per_m2": 1.07, "ionisation_energy_eV": 6.18, "electron_affinity_eV": 4.98, "gap_at_face_eV": 0.31, "filled_surface_states_above_valence_top_eV": 0.89, "tensile_surface_stress_averaged_over_directions_N_per_m": 1.1, "outer_atoms_move_out_from_slab_middle_A": {"O": {"least": -0.04, "greatest": 0.07}}, "moment_within_spheres_of_topmost_atoms_μB": {"Cr": {"least": 2.4, "greatest": 3.03}, "W": {"least": 0.04, "greatest": 0.39}}, "their_moment_within_spheres_in_the_crystal_μB": {"Cr": 2.45, "W": 0.47}}, "structure": {"cell": {"a": 4.573, "c": 9.117}, "sites": [["Cr", "2a", 0, 0, 0], ["Ti", "2a", 0, 0, 0.3384], ["W", "2a", 0, 0, 0.6665], ["O", "4c", 0.196, 0.196, 0.4956], ["O", "4c", 0.1961, 0.1961, 0.833], ["O", "4c", 0.2016, 0.2016, 0.167]], "relaxed_in": "r²SCAN+U (U = 1 eV on Cr, 1.4 eV on Ti and 3 eV on W)", "starting_structure": "a calculated one from the Alexandria database", "slab": {"atoms": 108, "thickness_A": 19.4, "surface_cell": {"a": 6.47, "b": 9.12, "gamma": 90.0}}}, "ground_state": {"method": "r²SCAN+U", "program": "dft", "energy_above_hull_meV_per_atom": 6, "magnetic_order": "ferromagnetic"}, "notes_on_the_results": {"notes": ["Those differ slightly, which adds to the error of any difference between the runs, and can by itself fail a check.", "A calculation of the band edges in HSE06 failed.", "The surface stress isn't converged with thickness: a thinner slab gives 1.9 N/m.", "In the slab's middle, the orbitals that have a U started from the crystal's own filling. Near its faces they went on from a thinner slab's, which had started from that too. The free atoms were slightly shaken. Some or all of the outer Cr and W ions ended in another filling than the crystal's. The outer ions' other fillings weren't searched, and one may lie lower.", "Another cut of this face gives 1.07 J/m²."]}, "run_times": {"this_property": ["The learned potential PET-OMat, first guess at the structure, which DFT may not use (18 atoms): 8 s on 4 vCPUs (Intel Xeon).", "The learned potential PET-OMat, screening and relaxations of candidate slabs, 4 runs: from 54 s (at most 96 atoms, 1 face) to 4.7 min (at most 96 atoms, 10 faces) on 16 vCPUs, summing to 9.8 min.", "r²SCAN+U relaxation in a fixed cell, 15 runs (spin-polarised): from 40 s (18 atoms, 90 k-points, 5 steps) to 35 min (90 atoms, 32 k-points, cell with vacuum, 11 steps) on 16 vCPUs, summing to 1.8 h.", "r²SCAN+U single point, 5 runs (18 atoms, spin-polarised): from 32 s (96 k-points) to 2.2 min (220 k-points) on 4 vCPUs (Intel Xeon), summing to 5.7 min.", "r²SCAN+U single point, 13 runs (spin-polarised): from 30 s (72 atoms, 6 k-points, cell with vacuum) to 24 min (90 atoms, 72 k-points, cell with vacuum) on 16 vCPUs, summing to 70 min.", "r²SCAN+U single point with band energies, 3 runs (spin-polarised, cell with vacuum): from 14 min (108 atoms, 20 k-points, bands at 17 k-points) to 19 min (90 atoms, 28 k-points, bands at 22 k-points) on 16 vCPUs (Intel Xeon), summing to 50 min.", "r²SCAN+U single point with band energies (18 atoms, 75 k-points, bands at 1 k-point, spin-polarised): 25 s on 4 vCPUs (Intel Xeon).", "HSE06 single point with band energies, 2 runs (18 atoms, 75 k-points, bands at 3 k-points, spin-polarised): 71 to 95 s each on 16 vCPUs (Intel Xeon).", "PBEsol+U single point, 2 runs (18 atoms, 18 k-points, spin-polarised): 11 s each on 4 vCPUs (AMD EPYC).", "PBEsol+U search for the lowest filling of the orbitals (18 atoms, 18 k-points, spin-polarised, light settings): 44 s on 4 vCPUs (AMD EPYC).", "HSE06 single point, unfinished, 2 runs (spin-polarised, cell with vacuum): 10 h (72 atoms, 6 k-points) and 10 h (54 atoms, 10 k-points) on 16 vCPUs (Intel Xeon).", "HSE06 single point (72 atoms, 6 k-points, spin-polarised, cell with vacuum): 1.7 h on 32 vCPUs (Intel Xeon).", "HSE06 single point (54 atoms, 8 k-points, spin-polarised, cell with vacuum): 60 min on 16 vCPUs (Intel Xeon).", "r²SCAN+U single point (90 atoms, 10 k-points, spin-polarised, cell with vacuum): 17 min on 16 vCPUs (Intel Xeon).", "r²SCAN+U single point (90 atoms, 72 k-points, spin-polarised, cell with vacuum): 2.3 h on 32 vCPUs (Intel Xeon).", "Together these used 533 vCPU-hours.", "These runs were for 4 cuts of its faces together."]}}